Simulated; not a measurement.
{"formula": "Zn2NF", "space_group": "Pna2_1", "property": "lattice thermal conductivity", "of": {"temperature_K": 300}, "method": {"name": "the phonons' Boltzmann equation with three-phonon, four-phonon and isotope scattering, and wave-like tunnelling between branches, on forces from r²SCAN", "program": "The DFT code, phono3py 4.13 and FourPhonon 1.3, with our own scripts for the force constants", "known_error": "In our tests near 300 K, some in PBEsol, crystals that were too anharmonic for this method or had imaginary modes came out at 0.3 to 4 times the measured value."}, "notes": ["The crystal is taken as perfectly ordered, and any mixing of its elements on one kind of site, as in a solid solution, would usually lower the conductivity, and greatly if their masses differ widely.", "An element's sites are numbered in the order in which the structure lists them.", "Wavevectors q are in the reciprocal axes of the conventional cell.", "The remaining notes are on the crystal's structure and ground state.", "The gap in r²SCAN is typically 20 to 30% too narrow, by our tests."], "caution": "Some of these results are doubtful; see the notes after them.", "values": {"conductivity_W_per_m_K": null}, "structure": {"cell": {"a": 5.866, "b": 7.356, "c": 6.004}, "sites": [["Zn", "4a", 0.0285, 0.0037, 0], ["Zn", "4a", 0.0877, 0.6522, 0.2461], ["N", "4a", 0.0846, 0.1242, 0.7369], ["F", "4a", 0.0782, 0.5373, 0.5702]], "relaxed_in": "r²SCAN", "starting_structure": "a guess, made by putting other elements into another crystal's structure, and relaxing or resizing it with learned potentials"}, "ground_state": {"method": "r²SCAN", "program": "dft", "energy_above_hull_meV_per_atom": 8, "magnetic_order": "none"}, "notes_on_the_results": {"notes": ["The conductivity isn't settled, since at 300 K the calculated widths of its phonons are on average 10.1% of their frequencies, and we trust this perturbation theory only up to 8%. Without four-phonon scattering, whose calculated rates are unsure once they are so high, the mean width would be 5.7%. The fitted force constants give no imaginary phonon.", "The solution itself came to 1.38 W/(m K), as a mean over directions. That and the figures below may be far off, and count as no values. In our tests, crystals that were too anharmonic mostly came out at 0.4 to 0.9 times their measured conductivities, but CuI at 4 times. The force constants were fitted to the forces in 86 randomly displaced supercells, with Born charges found by perturbation theory with r²SCAN.", "By direction, the solution came to 1.13 W/(m K) along a, 1.07 along b and 1.95 along c.", "The heat capacity is 2.09 MJ/(m³ K). In displacements as large as classical thermal motion's, the cubic forces are 20% of the harmonic ones. The strongest bonds set that figure, which says little of a loosely held atom. Over all the modes, most of which carry little heat, the phonons' widths are on average 10.1% of their frequencies, and would be 5.7% without four-phonon scattering. Four-phonon collisions make 30% of the scattering of those that carry the heat.", "Half of the heat is carried by phonons below 38 cm⁻¹, and nine tenths below 306, in a spectrum that reaches 804 and whose widest gap runs from 408 to 583. Half is carried by free paths of over 7.6 nm, in modes that hold 1.1% of the heat capacity. Half is carried by phonons that are faster than 2.0 km/s, and half by those that live longer than 3.3 ps. These medians follow whichever modes still carry the heat, so more scattering can raise them.", "By frequency, in steps of 100 cm⁻¹ from zero, the shares of the heat are 71, 7, 10, 6, 0, 0 and 3%, with 2% above 700. By branch, counted from the lowest at each wavevector, the first 6 carry 26, 26, 12, 2, 1 and 1%, and the other 42 together 32%.", "These are the 8 modes with the largest shares of the heat on this mesh of 441 wavevectors, each with its number of equivalent wavevectors, its frequency, speed and lifetime, and their joint share: branch 2 at q = (0, 0, 1/7), ×2, 20 cm⁻¹, 2.5 km/s, 39 ps, 3.9%; branch 2 at q = (1/9, 0, 0), ×2, 15 cm⁻¹, 2.4 km/s, 45 ps, 3.1%; branch 1 at q = (0, 0, 1/7), ×2, 19 cm⁻¹, 2.5 km/s, 25 ps, 2.5%; branch 2 at q = (0, 1/7, 1/7), ×4, 24 cm⁻¹, 2.3 km/s, 19 ps, 2.5%; branch 1 at q = (0, 1/7, 1/7), ×4, 14 cm⁻¹, 1.8 km/s, 31 ps, 2.4%; branch 1 at q = (0, 1/7, 0), ×2, 13 cm⁻¹, 1.9 km/s, 51 ps, 2.3%; branch 1 at q = (1/9, 1/7, 1/7), ×8, 19 cm⁻¹, 1.9 km/s, 13 ps, 2.1%; branch 3 at q = (0, 1/7, 0), ×2, 20 cm⁻¹, 3.0 km/s, 18 ps, 2.0%. The modes nearest Γ also stand for the longer waves that the mesh misses, so their shares, and those of the lowest frequencies, depend on the mesh. The four-phonon rates are sampled at random, so the lifetime and share of a mode that is scattered mostly that way can be far off.", "It would be 35% higher without four-phonon scattering, 1% higher with one isotope of each element, and the same by relaxation times, which treat every collision as resisting the flow. Tunnelling between modes gives 28% of it, or 0.39 W/(m K), which is left out of the shares of the heat above. Our own correction for the longest sound waves, which phono3py's mesh samples poorly, gives 10% of the conductivity. In grains of 100 nm, whose walls scatter every phonon, it is 1.22 W/(m K), or 88% as much. That includes 0.39 W/(m K) of tunnelling, which was calculated again with the walls' scattering added to the modes' widths. Of the heat in those grains, tunnelling aside, half is carried below 47 cm⁻¹ and nine tenths below 314, and the lowest three branches carry 56%. With tunnelling, the conductivity within such a grain is 1.00 W/(m K) along a, 0.93 along b and 1.72 along c. Tunnelling isn't calculated again for the mean values without four-phonon scattering and with one isotope of each element, but is held at 0.39 W/(m K).", "By the fitted force constants, the lowest optical mode at Γ is 42 cm⁻¹, with 74% of its kinetic energy on Zn (68% on Zn1) and 19% on F; and the lowest mode of the waves that double the cell, at q = (0, 1/2, 1/2), is 26 cm⁻¹, with 82% of its kinetic energy on Zn (49% on Zn2 and 32% on Zn1). Under 40 cm⁻¹ the fit can be off by tens of cm⁻¹, and can hide a weak instability. A mode can be low because its atoms are heavy, so these shares needn't show which atom is held most loosely.", "At 300 K its phonons are strongly damped. Heat then also shifts their frequencies, which is left out, and can change the value by a third or more.", "A separate calculation of its harmonic spectrum, by frozen waves, found no imaginary mode at its own wavevectors.", "The remaining notes are on the crystal's structure and ground state.", "The crystal lies 8 meV per atom above another structure of this formula, one from our own calculations in space group Pbam."]}, "run_times": {"this_property": ["Drawing of randomly displaced supercells: 2 s on 4 vCPUs (AMD EPYC).", "r²SCAN single point, 82 runs: from 6 s (64 atoms, 4 k-points) to 19 s (80 atoms, 6 k-points) on 16 vCPUs, summing to 15 min.", "r²SCAN single point, 8 runs: from 15 s (48 atoms, 4 k-points) to 23 s (80 atoms, 2 k-points) on 4 vCPUs (AMD EPYC), summing to 2.7 min.", "r²SCAN DFPT permittivity and Born charges with their ground state (16 atoms, 72 k-points, further k-points of its own for the field's response): 49 s on 16 vCPUs (AMD EPYC).", "phono3py and FourPhonon, phonon Boltzmann transport with three-phonon scattering and randomly sampled four-phonon processes, after a fit of force constants to given forces (16 atoms, 441 three-phonon q-points): 3.5 min on 16 vCPUs (AMD EPYC).", "Together these used 5.4 vCPU-hours."]}}